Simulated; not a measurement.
{"material": "amorphous Ge₃₃Te₃₅Se₃₂", "family": "infrared chalcogenide glasses", "design": {"base": "Se", "second": "Ge", "second_percent": 33, "third": "Te", "third_percent": 35, "fourth": null, "fourth_percent": 0}, "nominal_atomic_percent": {"Ge": 33.0, "Se": 32.0, "Te": 35.0}, "method": "One cell of this glass, which learned potentials quenched from the melt and DFT then relaxed. One cell's values scatter about the glass's. The melts were cooled under a load, which was chosen to bring six trial glasses near their measured densities. So fast a quench leaves more disorder than a real glass has, and the composition may really crystallise or unmix. VASP then calculated the cells in r²SCAN+rVV10 at one k-point, without spin. A cell counts as relaxed if no force is over 0.15 eV/Å. A learned potential proposes how the ions follow a strain or a field, and directions in which it slides are pinned. That can leave one cell's modulus a fifth too high. The moduli are Voigt's averages, an upper bound. Neighbours are counted within 0.4 Å of the sum of their covalent radii but not across four-membered rings, and their means are over the atoms. The mean bond length averages each kind of bond's median. The formation energy is from the elements' crystals and molecules, whose runs had their own cutoff and k-meshes, with no correction. The electrons' responses are plain r²SCAN's. The spectrum is of independent electrons on a finer mesh, with the empty bands raised by HSE06's shift. Tauc's line is fitted where α is 100,000 to 400,000 per cm. The index is at 1550 nm, from that spectrum alone. The index leaves out the defects' absorption, below the Tauc gap or under 0.25 eV in r²SCAN. A nearly gapless cell's index can be a fifth from the others'.", "check_against_measurements": {"summary": "Against measurements on chalcogenide films and glasses, this method's mean error, and its root-mean-square error in a change, were: density 3% low and 4% (32 cases, and 1 with no value); Young's modulus 14% low and 20% (32 cases); index 7% high and 11% (18 cases); dielectric constant κ 4% high and 24% (8 cases, and 2 with no value); Tauc gap 22% low and 29% (27 cases). Over amorphous materials of all sorts, they were 1% high and 2% for 50 bond lengths, and 1% high and 13% for 53 coordination numbers. Between like materials the Tauc gap did no better than predicting no change. There were too few cases to judge dielectric constant κ. No formation energy or thermal conductivity was compared.", "properties": {"density": {"bar": "met", "least_change_taken_as_resolved": "10%"}, "Young's modulus": {"bar": "missed, with an error in a change of 20%, against a bar of 13% and 44% for predicting no change", "least_change_taken_as_resolved": "22%"}, "refractive index": {"bar": "missed, with an error in a change of 11%, against a bar of 3.5% and 22% for predicting no change", "least_change_taken_as_resolved": "13%"}, "mean bond length": {"bar": "missed, with an error in a change of 2.7% among films, against a bar of 2% and 22% for predicting no change", "least_change_taken_as_resolved": "4%"}, "mean coordination number": {"bar": "missed, with an error in a change of 13% (15% among films), against a bar of 10% and 69% for predicting no change", "least_change_taken_as_resolved": "17%"}}, "failed": {"Tauc gap, between like materials": "an error in a change of 29%, against a bar of 9% and 24% for predicting no change"}}, "atoms_in_the_cell": {"Ge": 33, "Se": 32, "Te": 35}, "density_g_per_cm3": 4.917, "youngs_modulus_gpa": 18.599, "mean_coordination": 2.68, "mean_bond_length_angstrom": 2.538, "formation_energy_ev_per_atom": -0.062, "bulk_modulus_gpa": 15.997, "shear_modulus_gpa": 7.12, "failures": [], "structure_from_the_learned_potential": {"cubic_cell_side_angstrom": 14.674, "positions_angstrom": {"Ge": [[11.309, 8.388, 2.686], [2.299, 10.646, 7.634], [11.103, 14.377, 4.603], [5.105, 12.453, 9.236], [1.179, 14.105, 0.91], [7.08, 3.443, 6.4], [12.334, 4.899, 1.888], [4.633, 8.27, 6.986], [0.075, 3.393, 9.097], [0.807, 7.591, 8.773], [3.383, 1.224, 8.579], [3.232, 11.466, 1.957], [1.464, 6.214, 10.875], [7.163, 11.639, 6.531], [2.472, 12.647, 11.753], [5.998, 2.927, 1.872], [13.673, 1.562, 6.359], [5.282, 5.639, 11.03], [9.408, 11.757, 2.719], [4.02, 3.797, 7.954], [7.807, 8.813, 3.367], [8.805, 6.624, 12.234], [1.24, 2.477, 5.746], [12.436, 0.05, 13.401], [4.478, 7.118, 2.666], [1.898, 9.444, 4.694], [9.777, 12.724, 11.882], [10.831, 3.386, 12.441], [8.463, 3.652, 9.913], [3.694, 7.067, 13.784], [2.705, 1.489, 2.59], [9.476, 5.69, 8.786], [5.715, 13.182, 12.575]], "Se": [[9.749, 14.207, 2.662], [7.62, 13.393, 11.05], [8.446, 7.464, 9.931], [1.971, 12.135, 14.54], [1.085, 1.323, 9.562], [5.395, 7.716, 12.094], [1.368, 3.248, 3.504], [12.941, 2.328, 12.824], [7.742, 3.918, 3.127], [4.963, 1.291, 3.27], [11.03, 5.581, 11.629], [7.267, 4.45, 11.882], [6.289, 7.198, 4.253], [10.721, 6.586, 1.257], [14.214, 4.77, 10.95], [1.818, 14.033, 3.211], [4.084, 14.577, 11.559], [5.337, 5.768, 8.67], [2.538, 12.635, 8.824], [10.155, 14.142, 13.767], [12.662, 2.909, 8.057], [9.858, 8.587, 4.584], [1.073, 10.519, 2.782], [13.419, 13.257, 11.81], [2.998, 8.822, 9.006], [2.259, 1.456, 0.249], [3.798, 10.556, 5.71], [9.846, 1.983, 10.819], [0.335, 9.898, 6.486], [2.86, 0.87, 6.184], [12.22, 1.836, 4.492], [4.885, 4.108, 5.72]], "Te": [[8.085, 1.824, 4.615], [11.571, 13.328, 10.039], [6.893, 2.069, 8.62], [8.714, 5.454, 6.312], [11.865, 9.058, 8.521], [0.251, 7.63, 0.797], [12.292, 9.649, 13.492], [1.443, 4.716, 7.208], [13.919, 13.735, 7.085], [12.953, 12.576, 4.778], [4.57, 10.929, 12.074], [9.642, 11.966, 7.313], [11.14, 2.612, 1.608], [11.948, 6.427, 7.93], [3.157, 4.35, 11.746], [9.733, 14.651, 6.817], [5.771, 13.828, 0.438], [7.215, 1.544, 14.63], [9.896, 10.102, 12.281], [13.292, 14.157, 1.102], [4.435, 9.052, 0.896], [2.447, 6.911, 4.352], [11.933, 10.621, 1.407], [4.476, 4.939, 1.061], [9.338, 3.809, 14.598], [7.733, 11.434, 0.558], [12.813, 5.184, 4.434], [1.333, 8.106, 12.809], [8.35, 8.657, 0.842], [13.608, 7.726, 3.793], [5.736, 13.733, 6.773], [6.387, 9.933, 8.343], [14.436, 4.948, 0.36], [13.997, 9.314, 10.29], [6.834, 11.263, 3.918]]}}, "structure_relaxed_by_dft": {"cubic_cell_side_angstrom": 14.692, "positions_angstrom": {"Ge": [[11.37, 8.374, 2.707], [2.411, 10.61, 7.632], [11.131, 14.357, 4.657], [5.119, 12.601, 9.149], [1.184, 14.041, 0.945], [7.042, 3.418, 6.404], [12.375, 4.873, 1.866], [4.701, 8.235, 7.01], [0.028, 3.447, 9.078], [0.789, 7.642, 8.678], [3.401, 1.27, 8.645], [3.291, 11.421, 1.922], [1.411, 6.27, 10.864], [7.225, 11.627, 6.512], [2.592, 12.566, 11.84], [6.005, 2.964, 1.935], [13.739, 1.507, 6.363], [5.2, 5.589, 11.09], [9.517, 11.741, 2.767], [3.962, 3.798, 7.958], [7.836, 8.842, 3.32], [8.657, 6.567, 12.308], [1.266, 2.456, 5.751], [12.491, 0.12, 13.421], [4.518, 7.094, 2.587], [1.987, 9.38, 4.686], [9.81, 12.897, 11.865], [10.831, 3.416, 12.41], [8.378, 3.68, 9.917], [3.575, 7.044, 13.772], [2.733, 1.429, 2.634], [9.419, 5.751, 8.871], [5.777, 13.282, 12.661]], "Se": [[9.803, 14.195, 2.707], [7.636, 13.589, 11.089], [8.314, 7.495, 10.024], [1.903, 12.045, 14.565], [1.104, 1.431, 9.638], [5.326, 7.678, 12.108], [1.35, 3.179, 3.49], [12.965, 2.39, 12.774], [7.759, 3.976, 3.177], [5.0, 1.29, 3.33], [10.895, 5.621, 11.555], [7.133, 4.347, 11.919], [6.335, 7.19, 4.172], [10.78, 6.597, 1.253], [14.094, 4.923, 10.816], [1.853, 13.978, 3.25], [4.051, 14.619, 11.749], [5.301, 5.713, 8.729], [2.538, 12.592, 8.824], [10.197, 14.301, 13.76], [12.66, 2.833, 8.042], [9.852, 8.588, 4.576], [1.148, 10.466, 2.796], [13.422, 13.284, 11.857], [3.056, 8.777, 9.025], [2.286, 1.369, 0.286], [3.903, 10.485, 5.702], [9.809, 2.031, 10.802], [0.448, 9.802, 6.508], [2.91, 0.879, 6.249], [12.399, 1.705, 4.413], [4.852, 4.129, 5.731]], "Te": [[8.141, 1.868, 4.613], [11.631, 13.493, 10.038], [6.914, 1.992, 8.593], [8.626, 5.476, 6.383], [11.901, 9.201, 8.336], [0.301, 7.601, 0.818], [12.246, 9.713, 13.472], [1.437, 4.715, 7.193], [13.961, 13.698, 7.107], [12.928, 12.504, 4.843], [4.777, 10.954, 12.195], [9.638, 12.039, 7.502], [11.1, 2.617, 1.553], [11.745, 6.571, 7.765], [3.043, 4.355, 11.799], [9.777, 0.005, 6.88], [5.773, 13.865, 0.525], [7.199, 1.565, 0.028], [9.869, 10.286, 12.273], [13.315, 14.18, 1.114], [4.459, 9.029, 0.779], [2.542, 6.854, 4.37], [12.053, 10.59, 1.416], [4.457, 4.902, 0.988], [9.361, 3.859, 14.561], [7.739, 11.459, 0.671], [12.836, 5.078, 4.444], [1.274, 8.182, 12.806], [8.391, 8.656, 0.806], [13.608, 7.662, 3.878], [5.74, 13.725, 6.649], [6.301, 10.061, 8.44], [14.544, 4.92, 0.411], [14.008, 9.401, 10.144], [6.877, 11.302, 3.865]]}}, "run_times": ["melt and quench on a learned NEP in LAMMPS, and an anneal on PET-MAD-S 1.6, 6 runs (100 atoms): 703 to 890 s each on 4 vCPUs (AMD EPYC, Intel Xeon).", "r²SCAN+rVV10 relaxation in VASP, 6 runs (100 atoms): 306 to 1,236 s each on 16 vCPUs (AMD EPYC, Intel Xeon).", "r²SCAN response to a field in VASP, 4 runs (100 atoms): 1,524 to 3,375 s each on 16 vCPUs (AMD EPYC, Intel Xeon).", "r²SCAN+rVV10 force constants in VASP, 4 runs (100 atoms): 516 to 772 s each on 16 vCPUs (AMD EPYC, Intel Xeon).", "r²SCAN+rVV10 elastic constants in VASP, 6 runs (100 atoms): 632 to 1,698 s each on 16 vCPUs (AMD EPYC, Intel Xeon).", "HSE06 levels in VASP, 4 runs (100 atoms): 175 to 219 s each on 16 vCPUs (AMD EPYC, Intel Xeon).", "r²SCAN optical spectrum in VASP, 4 runs (100 atoms): 480 to 839 s each on 16 vCPUs (AMD EPYC, Intel Xeon)."]}